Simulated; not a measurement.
{"formula": "Ba3Sn2O7", "space_group": "I4/mmm", "property": "point defect", "of": {"defect": "Cl on O's site", "site": ["O", "4e", 0, 0, 0.3084]}, "method": {"name": "HSE06 supercell at one k-point, with the atoms held where r²SCAN left them after a search in PBEsol, and corrected for its size", "program": "VASP 6.6.1, with our DFT code for the band gap and the permittivities, and pydefect 0.10.1 for the correction"}, "notes": ["Charges from +1 to −1 were calculated, in a supercell of 108 atoms whose images lie 12.4 Å apart. There, at one mean-value k-point, away from Γ, VASP relaxed nine defect structures with PBEsol, and then, with r²SCAN, the best at each charge that the defect held. A relaxation stops, often at its first step in the second functional, once it is predicted to gain under 4 meV more in the first or 8 meV in the second, and that gain is counted. One that runs out of steps may have up to 50 meV left. The size correction (after Kumagai and Oba) uses a static permittivity of 14.0 to 18.8 by axis. Of three sites it is on the one that is lowest at a charge of +1, by 1.03 and 1.82 eV in PBEsol. Its other charges were started only there, and on another site its levels may differ.", "Only the nearest neighbours are listed, so longer bonds may be left out.", "The remaining notes are on the crystal's structure and ground state.", "The gap in r²SCAN is typically 20 to 30% too narrow, by our tests."], "caution": "Some of these results are doubtful; see the notes after them.", "structure": {"cell": {"a": 4.148, "c": 21.564}, "sites": [["Ba", "2a", 0, 0, 0], ["Ba", "4e", 0, 0, 0.1853], ["Sn", "4e", 0, 0, 0.4038], ["O", "2b", 0, 0, 0.5], ["O", "4e", 0, 0, 0.3084], ["O", "8g", 0, 0.5, 0.0952]], "relaxed_in": "r²SCAN", "starting_structure": "a calculated one from the Open Quantum Materials Database"}, "values": {"host_band_gap_eV": 3.54, "stable_charges": [1, 0], "transition_levels": [{"charges": "+1/0", "above_valence_band_eV": 3.52, "below_conduction_band_eV": 0.02, "kind": "shallow donor"}]}, "ground_state": {"method": "r²SCAN", "program": "our DFT code", "energy_above_hull_meV_per_atom": 0, "magnetic_order": "none"}, "notes_on_the_results": {"notes": ["VASP then ran HSE06 on two of the defect's structures and on the perfect cell, with the atoms held. Those are the states that were stable in r²SCAN or might become so, and the hybrid hasn't tested any other charge. The valence-band top is the perfect cell's highest level, moved by r²SCAN's step from its k-point to the true top, and the gap of 3.5 eV is HSE06's by our DFT code. These values leave out spin–orbit coupling, which hardly changes the ground state's gap.", "As the Fermi level rises through the gap, the defect's charge goes from +1 to 0. (+1/0) is shallow: no deeper state of its electron was found, and a hydrogen-like model with a calculated band mass of 0.37 free-electron masses binds it by roughly 0.017 eV. No negative state was found to be stable in the gap.", "Counting from the valence-band top, the study from r²SCAN's energies, in the same gap, has (+1/0) shallow, about 0.017 eV from the conduction-band bottom by a hydrogen-like model.", "At a charge of +1, it has 1 Sn at 2.52 Å, 5 Ba at 2.78 to 3.09 Å and 4 O at 3.05 Å, where O had 1 Sn at 2.06 Å, 5 Ba at 2.65 to 2.94 Å and 4 O at 2.94 Å.", "In HSE06 some of the charge is in a band at a charge of 0, so that state is left out.", "At a charge of −1 the extra electrons spread widely from each of the search's usual starting structures that settled in PBEsol, whose conduction band lies too low. So two distorted starting structures were relaxed again at a k-point where that band lies 0.77 eV higher. None gave a settled structure with those electrons localised in the gap. A DX centre isn't ruled out.", "These further numbers aren't settled. A state at a charge of 0 isn't counted, since some of the charge is in a band. If it is counted, then by HSE06's own states, at +1 and 0, (+1/0) lies 0.18 eV inside the conduction band. The energy of so spread an electron depends on the cell. At its one k-point, the perfect crystal's lowest empty level lies 0.39 eV above the conduction-band bottom, and the electron gains up to 0.08 eV by exchange with itself.", "A shallow level's depth isn't the hybrid's own, since the model takes its mass and permittivity from the study in r²SCAN. HSE06 often makes so wide a gap too narrow, by a few tenths of an eV or, in the widest, by over 2 eV, so levels may lie further from one edge or both than is given, and one just inside the true gap may be missed."], "on_the_method": {"known_error": "Twenty donors' levels were 0.13 eV from measured ones on average, but the eight deeper than 0.1 eV were 0.3 off and the worst 1.2."}}, "run_times": {"this_property": ["Our DFT code, r²SCAN single point (12 atoms, 64 k-points): 6 s on 4 vCPUs (Intel Xeon 6975P-C).", "Our DFT code, HSE06 single point with band energies (12 atoms, 64 k-points, bands at 1 k-point): 16 min on 16 vCPUs (Intel Xeon).", "Our DFT code, r²SCAN single point with band energies (12 atoms, 147 k-points, bands at 4 k-points): 6 s on 4 vCPUs (AMD EPYC).", "Our DFT code, r²SCAN DFPT Γ-point phonons, permittivity and Born charges with their ground state (12 atoms, 100 k-points, further k-points of its own for the field's response): 27 s on 16 vCPUs (AMD EPYC).", "pydefect, finite-size charge corrections, 10 runs: 2 to 3 s each on 4 vCPUs, summing to 21 s.", "Its runs, timed or not, include those on the perfect crystal, and the semilocal search for the defect's structures."]}}